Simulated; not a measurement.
{"formula": "Lu2Co2Pb", "space_group": "Cmmm", "property": "magnetic ground state among collinear orders", "method": {"name": "r²SCAN", "program": "dft", "known_error": "On metals of V to Ni other than oxides and halides in our tests, it told rightly whether a magnet has a net moment or is an antiferromagnet in 82 of 96, made strong magnets' net moments 14% too large on average, and gave moments to 13 of 22 that have no magnetic order. Its competing phases and elements may have used any of our builds. Put on one zero, their energies agreed within 0.13 meV per atom in nine of ten, but about one magnetic run in fifty ended in another state."}, "notes": ["The moments are spins alone, and a site's is that within a sphere whose radius is about 0.4 of its atom's shortest bond.", "The values with spin–orbit coupling rest on a further run, with no atom moved and the spins started along c. All the others leave it out.", "r²SCAN puts the magnetic metals Cr, Fe and Co too low in energy beside many of their compounds, so one that has been made can seem unstable, most of all where that element is among its competing phases.", "Plain r²SCAN's moments in the antiferromagnetic metals that we tested were about right where the measured ones are large, but 1 to 2 μB too high where those are about 2 μB or less. Plain r²SCAN also gives moments, small or large, to many metals that have no magnetic order."], "caution": "Some of these results are doubtful; see the notes after them.", "values": {"magnetic_order": "antiferromagnetic", "kind_of_order_is_decided_in_this_method": true, "net_moment_μB_per_formula_unit": 0.0, "site_moments_μB": {"Co": [1.58, -1.58]}, "with_spin_orbit": {"sizes_of_spin_moments_μB": {"Co": 1.58}}, "without_it_on_the_same_k_points": {"sizes_of_spin_moments_μB": {"Co": 1.58}}, "list_of_orders": [{"order": "the ground state's order (spins opposed in none of the Co–Co pairs at 2.22 Å, all at 3.86 Å and none at 5.75 Å)", "energy_meV_per_magnetic_atom": -52}, {"order": "spins opposed in none of the Co–Co pairs at 2.22 Å, all at 3.86 Å and all at 5.75 Å", "energy_meV_per_magnetic_atom": -38}, {"order": "parallel spins", "energy_meV_per_magnetic_atom": 0}, {"order": "spins opposed in none of the Co–Co pairs at 2.22 Å, none at 3.86 Å and all at 5.75 Å", "energy_meV_per_magnetic_atom": 3.3}, {"order": "spins opposed in all of the Co–Co pairs at 2.22 Å, none at 3.86 Å and none at 5.75 Å (0.9 μB on Co)", "energy_meV_per_magnetic_atom": 210}]}, "structure": {"cell": {"a": 3.79, "b": 13.811, "c": 3.855}, "sites": [["Lu", "4i", 0, 0.1396, 0], ["Co", "4j", 0, 0.2919, 0.5], ["Pb", "2c", 0.5, 0, 0.5]], "relaxed_in": "r²SCAN", "starting_structure": "a calculated one, made by putting other elements into a structure from the Materials Project or the Crystallography Open Database and relaxing it with the learned potential PET-OMat"}, "ground_state": {"method": "r²SCAN", "program": "dft", "energy_above_hull_meV_per_atom": 24}, "notes_on_the_results": {"notes": ["By their coarse meshes of k-points, the list's energies can be several meV off.", "Spins are parallel out to 3.79 Å, and opposed in all of the Co–Co pairs at 3.85 Å and in all at 4.45 Å. The spins form alternating (001) layers, 3.9 Å apart.", "This is the lowest state found from 13 collinear starts. The list's distances and energies, per Co, are from rougher runs with fewer k-points, on the structure relaxed from parallel spins. With the two compared states relaxed and with the full k-points, this state lies 54 meV per Co below parallel spins. The list leaves out further states, from +174 up."]}}